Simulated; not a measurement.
{"formula": "CsNaMnSe3", "space_group": "P2_1/m", "property": "magnetic ground state among collinear orders", "method": {"name": "r²SCAN+rVV10", "program": "dft", "known_error": "On metals of V to Ni other than oxides and halides in our tests, it told rightly whether a magnet has a net moment or is an antiferromagnet in 82 of 96, made strong magnets' net moments 14% too large on average, and gave moments to 13 of 22 that have no magnetic order. Its competing phases and elements may have used any of our builds. Put on one zero, their energies agreed within 0.13 meV per atom in nine of ten, but about one magnetic run in fifty ended in another state."}, "notes": ["The moments are spins alone, and a site's is that within a sphere whose radius is about 0.4 of its atom's shortest bond.", "A label such as Se1 counts that element's sites, in the structure's order.", "The polarisation is averaged over about 0.1 eV.", "Without a U, r²SCAN+rVV10 can turn an insulating sulfide or selenide with moments into a metal, as r²SCAN did GaV₄S₈ in our tests, though most such metals had no gap in HSE06 either.", "r²SCAN+rVV10 can give a metal moments that are too large, or that the real one lacks, and can choose the wrong order."], "caution": "Some of these results are doubtful; see the notes after them.", "values": {"magnetic_order": "ferromagnetic", "kind_of_order_is_decided_in_this_method": true, "net_moment_μB_per_formula_unit": 3.0, "magnetisation_T": 0.2, "site_moments_μB": {"Mn": 3.24, "Se1": -0.08, "Se2": -0.15}, "spin_polarisation_at_fermi_level_percent": 100, "whole_band_gap_of_the_insulating_spin_eV": 1.53, "list_of_orders_from_another_structure_or_filling": [{"order": "parallel spins", "energy_meV_per_magnetic_atom": 0}, {"order": "spins opposed in none of the Mn–Mn pairs at 3.70 Å, all at 7.35 Å and half at 7.52 Å", "energy_meV_per_magnetic_atom": 4.5}, {"order": "spins opposed in none of the Mn–Mn pairs at 3.70 Å, none at 7.35 Å and all at 7.52 Å", "energy_meV_per_magnetic_atom": 12.3}, {"order": "spins opposed in 1/4 of the Mn–Mn pairs at 3.70 Å, all at 7.35 Å and half at 7.52 Å", "energy_meV_per_magnetic_atom": 38}, {"order": "spins opposed in all of the Mn–Mn pairs at 3.70 Å, all at 7.35 Å and half at 7.52 Å", "energy_meV_per_magnetic_atom": 63}]}, "structure": {"cell": {"a": 7.271, "b": 6.9, "c": 7.486, "beta": 114.04}, "sites": [["Cs", "2e", 0.1891, 0.25, 0.4907], ["Na", "2e", 0.5387, 0.25, 0.1697], ["Mn", "2e", 0.942, 0.25, 0.9115], ["Se", "2e", 0.7182, 0.25, 0.5826], ["Se", "4f", 0.1954, 0.0012, 0.9448]], "relaxed_in": "r²SCAN+rVV10", "starting_structure": "a calculated one from the Alexandria database"}, "ground_state": {"method": "r²SCAN+rVV10", "program": "dft", "energy_above_hull_meV_per_atom": 94}, "notes_on_the_results": {"notes": ["By their coarse meshes of k-points, the list's energies can be several meV off.", "The runs in the list of orders had another structure, spin state or filling of the orbitals than the ground state, so their energies don't measure the coupling of its spins.", "The crystal's relaxation began in space group Cmcm with 12 atoms in the primitive cell, and didn't keep that symmetry.", "This is the lowest state found from nine collinear starts. The list's distances and energies, per Mn, are from rougher runs with fewer k-points, on the structure to which parallel spins first relaxed. With the two compared states relaxed and with the full k-points, the best other state lies 10.3 meV per Mn higher. The list leaves out further states, from +63 up.", "Parallel spins gain 37 meV per Mn by a distortion that changes the crystal's symmetry, to which an opposed order led, and the comparison allows for that.", "It is a half-metal, with its gap in the minority spin."]}}